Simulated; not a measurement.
{"formula": "Nb2FeAu", "space_group": "P4/mmm", "property": "Bader charges", "method": {"name": "r²SCAN, with Bader's analysis of the density", "program": "our DFT code", "known_error": "In our tests on over 100 crystals, our DFT code's and VASP's mean charges of an element differed by 0.01 e in the median, and by about 0.3 e at most, in perchlorates, where our DFT code's match a calculation with all the electrons."}, "notes": ["A Bader charge is not an oxidation state: in a salt it's usually smaller, and in an alloy it also counts how the atoms share the space.", "Our own script averages the atoms' charges, and gives any maximum of the density on a bond between two like atoms of a non-metal or metalloid to those atoms.", "Electrons between the atoms, as in an electride, count as an atom's unless the density has a maximum there.", "The values leave out spin–orbit coupling.", "The remaining notes are on the crystal's structure and ground state.", "r²SCAN puts the magnetic metals Cr, Fe and Co too low in energy beside many of their compounds, so one that has been made can seem unstable, most of all where that element is among its competing phases.", "r²SCAN can give a metal moments that are too large, or that the real one lacks, and can choose the wrong order."], "caution": "The crystal's structure or ground state is in some doubt; see the notes after the results.", "structure": {"cell": {"a": 2.91, "c": 7.6}, "sites": [["Nb", "2g", 0, 0, 0.218], ["Fe", "1c", 0.5, 0.5, 0], ["Au", "1d", 0.5, 0.5, 0.5]], "relaxed_in": "r²SCAN", "starting_structure": "a calculated one from the Alexandria database"}, "values": {"mean_charges_e": {"Nb": 0.8, "Fe": -0.65, "Au": -0.95}, "mean_basin_volumes_Å3": {"Nb": 14.9, "Fe": 13.8, "Au": 20.8}}, "ground_state": {"method": "r²SCAN", "program": "our DFT code", "energy_above_hull_meV_per_atom": 112, "magnetic_order": "antiferromagnetic"}, "notes_on_the_results": {"notes": ["The remaining notes are on the crystal's structure and ground state.", "In its magnetic order, a distortion strains the crystal by up to 1.1%, which is averaged out in the structure that is given."]}, "run_times": {"this_property": ["Our DFT code, r²SCAN single point with Bader charges (8 atoms, 2,048 k-points, spin-polarised): 2.4 min on 16 vCPUs (Intel Xeon)."]}}